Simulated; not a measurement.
{"formula": "CaLaMgNbO6", "space_group": "Cm", "property": "elastic stiffness", "method": {"name": "r²SCAN, from the stresses under strains of about 1% with the atoms relaxed, at 0 K", "program": "dft", "known_error": "In our tests of r²SCAN on semiconductors and insulators without moments, the bulk modulus was typically 6% from the measured one (167 crystals), and the shear modulus 4%, mostly too high (57)."}, "notes": ["The constants are the independent ones, in Voigt's notation, with x along a and y in the plane of a and b.", "The first three moduli are a polycrystal's, as Hill's means of Reuss's and Voigt's bounds, and they give the sound speeds and the Debye temperature. The hydrostatic bulk modulus is a single crystal's, in the limit of zero pressure. The minimum conductivity is Cahill's estimate of what vibrations alone would carry in the same solid fully disordered, at high temperature, and isn't the crystal's.", "An elastically stable crystal can still have unstable vibrations.", "The remaining notes are on the crystal's structure and ground state.", "In a wide-gap oxide of Ti, V, Nb, Ta, Mo or W, the gap in r²SCAN is typically 0 to 15% below the measured edge of absorption, by our tests."], "values": {"bulk_modulus_GPa": 151, "shear_modulus_GPa": 79.7, "young_modulus_GPa": 203, "poisson_ratio": 0.28, "elastically_stable": true, "elastic_constants_GPa": {"C11": 254, "C12": 85.0, "C13": 105, "C22": 267, "C23": 91.3, "C33": 290, "C44": 68.5, "C55": 83.9, "C66": 73.6, "C15": -19.7, "C25": -7.0, "C35": -18.9, "C46": -0.6}, "density_g_per_cm3": 5.29, "hydrostatic_bulk_modulus_GPa": 149, "bulk_modulus_bounds_GPa": [149, 153], "shear_modulus_bounds_GPa": [79.0, 80.5], "universal_anisotropy_index": 0.12, "bulk_over_shear_modulus": 1.89, "young_moduli_along_x_y_z_GPa": [202, 226, 232], "linear_compressibilities_along_x_y_z_per_TPa": [2.47, 2.34, 1.9], "longitudinal_sound_speed_km_per_s": 6.97, "transverse_sound_speed_km_per_s": 3.88, "mean_sound_speed_km_per_s": 4.32, "debye_temperature_K": 557, "minimum_lattice_thermal_conductivity_W_per_m_K": 1.5}, "structure": {"cell": {"a": 9.667, "b": 5.579, "c": 5.591, "beta": 125.25}, "sites": [["Ca", "2a", 0, 0, 0], ["La", "2a", 0.4983, 0, 0.4675], ["Mg", "2a", 0.7498, 0, 0.2305], ["Nb", "2a", 0.248, 0, 0.7293], ["O", "2a", 0.0082, 0, 0.5885], ["O", "2a", 0.4931, 0, 0.8812], ["O", "4b", 0.1979, 0.2443, 0.4315], ["O", "4b", 0.3032, 0.2488, 0.0255]], "relaxed_in": "r²SCAN", "starting_structure": "a calculated one from the Alexandria database"}, "ground_state": {"method": "r²SCAN", "program": "dft", "energy_above_hull_meV_per_atom": 6, "magnetic_order": "none"}, "run_times": {"this_property": ["r²SCAN relaxation in a fixed cell for the elastic constants, 9 runs (10 atoms, 144 k-points): from 7 s (2 steps) to 22 s (6 steps) on 16 vCPUs, summing to 2.4 min."]}}